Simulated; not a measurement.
{"formula": "GaPSe3S", "space_group": "P1", "property": "effective masses", "method": {"name": "r²SCAN+rVV10 without spin–orbit coupling or phonons, as the bare bands' conductivity masses, averaged over each edge's carriers at 300 K", "program": "The DFT code and BoltzTraP2 26.3.1", "known_error": "In our tests against HSE06 with spin–orbit coupling, r²SCAN's mean masses were 8% off for the electrons of 12 semiconductors and 13% off for the holes of nine, which were mostly too light."}, "notes": ["A carrier's mass is the harmonic mean over directions.", "The distance to the next band is the least at one k-point, among the states within 0.1 eV of the edge.", "Coordinates of k are in the reciprocal axes of the conventional cell.", "The remaining notes are on the crystal's structure and ground state.", "The gap in r²SCAN+rVV10 is typically 20 to 30% too narrow, by our tests."], "structure": {"cell": {"a": 5.661, "b": 5.732, "c": 6.074, "alpha": 118.14, "beta": 116.98, "gamma": 89.82}, "sites": [["Ga", "1a", 0, 0, 0], ["P", "1a", 0.2413, 0.7492, 0.5071], ["Se", "1a", 0.3675, 0.405, 0.2536], ["Se", "1a", 0.5888, 0.1162, 0.7542], ["Se", "1a", 0.8767, 0.8496, 0.2528], ["S", "1a", 0.1428, 0.6465, 0.7424]], "relaxed_in": "r²SCAN+rVV10", "starting_structure": "a calculated one from the Open Quantum Materials Database"}, "values": {"electron_mass_mₑ": 0.73, "electron_masses_by_direction_mₑ": {"at 13° from the normal to the ab plane": 0.55, "at 19° from a": 0.8, "at 15° from b": 0.95}, "electron_density_of_states_mass_mₑ": 0.73, "effective_density_of_conduction_states_at_300_K_per_cm3": 1.6e+19, "conduction_bottom_at": "zone-boundary point k = (0, 0, 0.5)", "distance_to_the_next_conduction_band_eV": 0.9, "hole_mass_mₑ": 0.76, "hole_masses_by_direction_mₑ": {"at 22° from [011]": 0.62, "at 20° from [110]": 0.67, "at 12° from [1−11]": 1.2}, "hole_density_of_states_mass_mₑ": 0.73, "effective_density_of_valence_states_at_300_K_per_cm3": 1.6e+19, "valence_top_at": "zone-boundary point k = (0.5, 0.5, −0.5)", "distance_to_the_next_valence_band_eV": 0.54}, "ground_state": {"method": "r²SCAN+rVV10", "program": "dft", "energy_above_hull_meV_per_atom": 0, "magnetic_order": "none"}, "run_times": {"this_property": ["r²SCAN+rVV10 single point with band energies, 5 runs (6 atoms, 4×4×4 k-mesh): from 9 s (bands at 320 k-points) to 14 s (bands at 287 k-points) on 16 vCPUs (AMD EPYC), summing to 57 s.", "BoltzTraP2, band interpolation and Boltzmann transport (6 atoms, 3 bands, 705 irreducible k-points): 15 s on 4 vCPUs (AMD EPYC).", "Together these used 16 vCPU-minutes."]}}